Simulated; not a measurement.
{"film": "organosilicate glass (SiCOH) with CH₂ as a quarter of its bridges", "gas": "Ne", "method": "Plane-wave PAW DFT in VASP 6.6.1, at Γ, in fixed periodic cells with one neutral molecule or atom of the gas. The learned potential PET-MAD-S 1.6, with D3, proposed the sites and paths, and chose the optimiser's steps. Any structure here was then relaxed on r²SCAN+rVV10's own forces, with a cutoff of 400 eV and VASP's standard PAW datasets for most non-metals. Those settings also gave the vibrations, and leave multiple bonds such as N₂'s about 1% too long. Energies are single points at those structures, with more accurate datasets and a cutoff of 600 eV, in r²SCAN+rVV10, rev-vdW-DF2, PBE0-D3(BJ) and r²SCAN. The last lacks long-range dispersion, and any of them may prefer another site or path than the first's. Spin is assumed to be absent. Energies have no zero-point or thermal term, unless they say so.", "cells": "The film is modelled by 5 periodic cells, with no surface, which were chosen from 12 for a low energy and a wide gap. Each was built from chosen groups, with no dangling bond, by Wooten, Winer and Weaire's bond switching on our own rough springs, at a chosen 1.75 g/cm³, so its chemistry is assumed, and a deposited film has more defects. The learned potential PET-MAD-S 1.6 then relaxed each, with or without a brief anneal, and kept whichever of 50 or more local disturbances lowered it, and r²SCAN+rVV10 relaxed it to zero stress. This case tried 5 of them, with their atoms relaxed again in VASP.", "check_against_measurements": "This case has no verdict of its own. r²SCAN+rVV10's medians, with zero-point energy, were compared with measurements by marks that were set beforehand. For He, Ne, H₂, O₂, Ar and N₂ in plain, melt-quenched amorphous SiO₂ they're 0.07 eV from silica glass's heats of solution on average, and five bind too strongly. That passes the mark of 0.1 eV, but is 64% of their mean size, so it shows little more than that they're small. SiO₂ of ordinary density that was built by bond switching does the same.", "known_errors": "These are in r²SCAN+rVV10, with percentages of the values' mean size. A case's cells scatter by 0.12 eV (33%) on average, as a standard deviation, so a median of five is itself rough. In cells of 22 films, nearly all of light elements, eight k-points, relaxing at the final settings, or single points in a second code (our DFT code) each moved the value by at most 0.006 eV (under 2%) on average, as did eight copies of the cell with one molecule, in the learned potential. A harder search from another seed found a site more than 0.05 eV lower in 1 of 30 cells, by 0.38 eV (57% of that one).", "film_alone": {"atoms_in_a_cell": {"Si": 32, "C": 16, "O": 48, "H": 32}, "density_g_per_cm3": 1.84, "median_gap_at_Γ_eV": {"r²SCAN+rVV10": 5.43, "rev-vdW-DF2": 4.61, "PBE0-D3(BJ)": 7.08, "r²SCAN": 5.59}}, "definitions": "A cell's energy of solution is that of moving one molecule or atom from the vacuum to the lowest site found in that cell, and is negative where it binds. The gas has to stay whole, with no new covalent bond, though it may bind to a metal's ion, and H₂O, NH₃, HF and H₂ to any cation. The potential relaxed it from dozens of starts in each cell, and r²SCAN+rVV10 from the lowest few of those. A real film also has rare sites that cells so small lack, which could hold the first of a gas more tightly. The gas's vibrations are harmonic, with the film held. One whose force constant is negative or under 0.05 eV/Å² is listed as soft, and is raised to that wherever it's used. The film's strain energy is that of its atoms as they stand, with the gas taken away, minus the relaxed film's. Two of the film's atoms count as bonded up to 0.33 Å beyond their covalent radii's sum, but not a metal to a metal, Si or Ge, nor two cations that only share an edge. A bond is listed as broken or made only if their distance also changes by more than 0.5 Å.", "cells_with_a_value": 5, "median_energy_of_solution_eV": {"r²SCAN+rVV10": -0.14, "rev-vdW-DF2": -0.07, "PBE0-D3(BJ)": -0.06, "r²SCAN": -0.06}, "methods_with_dispersion_agree": {"on_the_sign": true, "spread_eV": 0.08, "as_a_percent_of_r²SCAN+rVV10's": 57}, "r²SCAN+rVV10's_median_with_the_gas's_zero-point_energy_eV": -0.13, "by_cell": {"cell 1": {"energy_above_the_free_gas_eV": {"r²SCAN+rVV10": -0.14, "rev-vdW-DF2": -0.07, "PBE0-D3(BJ)": -0.06, "r²SCAN": -0.06}, "r²SCAN+rVV10": {"zero-point_energy_above_the_free_gas's_eV": 0.01, "gas's_wavenumbers_per_cm": [30, 60, 70], "nearest_contacts_Å": "Ne···H 2.76, Ne···O 2.99, Ne···O 3.06, Ne···O 3.11, Ne···O 3.12, Ne···O 3.16", "gas's_Bader_charge": -0.01, "from_its_centre_to_the_untouched_film's_nearest_atom_Å": 2.75, "film's_largest_move_Å": "H 0.02", "film's_strain_energy_eV": 0.0, "film's_bonds_changed": "none", "film's_atoms_within_4_Å_of_that_centre": "H -1.31 -0.37 2.41; O 1.07 -1.93 -2.03; O 1.36 0.63 2.67; O -1.08 -2.82 0.74; O 2.23 1.07 -1.90; O -1.55 -1.38 -2.38; O 2.81 1.48 0.56; Si -0.06 -1.34 -3.02; C -0.85 -1.08 3.11; Si 2.77 0.59 1.92; O 0.32 0.18 -3.42; Si -0.44 -2.67 2.24; O 3.06 -0.95 1.48; Si 3.46 1.09 -0.87; O 1.17 -2.87 2.08; Si 0.65 -0.26 3.87; Si 1.79 0.87 -3.43"}}, "cell 2": {"energy_above_the_free_gas_eV": {"r²SCAN+rVV10": -0.14, "rev-vdW-DF2": -0.08, "PBE0-D3(BJ)": -0.07, "r²SCAN": -0.06}, "r²SCAN+rVV10": {"zero-point_energy_above_the_free_gas's_eV": 0.01, "gas's_wavenumbers_per_cm": [40, 50, 90], "nearest_contacts_Å": "Ne···H 2.60, Ne···H 2.99, Ne···O 3.03, Ne···O 3.06, Ne···H 3.16, Ne···O 3.17", "gas's_Bader_charge": -0.02, "from_its_centre_to_the_untouched_film's_nearest_atom_Å": 2.56, "film's_largest_move_Å": "H 0.06", "film's_strain_energy_eV": 0.0, "film's_bonds_changed": "none", "film's_atoms_within_4_Å_of_that_centre": "H 2.38 0.42 0.95; H 1.61 -1.99 -1.54; O -1.71 -2.04 1.44; O -2.53 0.05 -1.72; H -0.22 2.60 1.78; O -2.13 2.30 -0.41; O -3.10 0.11 0.82; H 2.25 2.16 0.84; Si -3.07 0.98 -0.52; C 2.57 1.34 1.51; H 1.01 -3.09 -0.30; Si -2.57 -0.79 2.03; O -1.66 0.14 2.94; O -1.29 -2.02 -2.57; C 1.23 -3.01 -1.37; O 1.10 -0.24 3.36; Si 1.47 1.32 3.02; O 0.65 -2.71 2.43; C -0.07 2.38 2.85; Si -2.78 -1.43 -2.35; Si -0.82 -3.25 2.07; O -0.36 3.29 -2.16"}}, "cell 3": {"energy_above_the_free_gas_eV": {"r²SCAN+rVV10": -0.13, "rev-vdW-DF2": -0.05, "PBE0-D3(BJ)": -0.04, "r²SCAN": -0.04}, "r²SCAN+rVV10": {"zero-point_energy_above_the_free_gas's_eV": 0.01, "gas's_wavenumbers_per_cm": [50, 70, 110], "nearest_contacts_Å": "Ne···H 2.45, Ne···H 2.63, Ne···H 2.66, Ne···H 2.90, Ne···O 2.90, Ne···O 2.92", "gas's_Bader_charge": -0.02, "from_its_centre_to_the_untouched_film's_nearest_atom_Å": 2.33, "film's_largest_move_Å": "H 0.15", "film's_strain_energy_eV": 0.0, "film's_bonds_changed": "none", "film's_atoms_within_4_Å_of_that_centre": "H 0.64 1.01 -2.13; H 2.33 0.56 1.09; H 0.35 2.60 0.39; H 2.39 -1.34 -0.93; O -1.94 -0.64 2.06; O -0.22 -2.57 1.37; O -0.38 1.25 2.87; O -2.12 -0.65 -2.30; O 0.33 -1.54 -2.81; C -0.01 1.18 -3.00; Si -1.75 -2.21 1.74; O -1.94 2.37 -1.33; C 2.45 0.84 2.15; Si -0.81 -0.47 -3.24; Si 1.05 1.99 2.60; C 0.74 3.20 1.23; Si -1.64 0.37 3.29; O -2.67 -2.62 0.48; O 1.99 -1.93 2.62; C 2.79 -2.12 -1.60; Si -0.94 2.72 -2.59; Si 1.18 -3.15 1.94; H -3.40 1.62 1.32"}}, "cell 4": {"energy_above_the_free_gas_eV": {"r²SCAN+rVV10": -0.14, "rev-vdW-DF2": -0.07, "PBE0-D3(BJ)": -0.05, "r²SCAN": -0.05}, "r²SCAN+rVV10": {"zero-point_energy_above_the_free_gas's_eV": 0.01, "gas's_wavenumbers_per_cm": [30, 60, 90], "nearest_contacts_Å": "Ne···H 2.74, Ne···O 2.85, Ne···O 2.97, Ne···O 3.06, Ne···O 3.14, Ne···O 3.23", "gas's_Bader_charge": -0.02, "from_its_centre_to_the_untouched_film's_nearest_atom_Å": 2.73, "film's_largest_move_Å": "O 0.03", "film's_strain_energy_eV": 0.0, "film's_bonds_changed": "none", "film's_atoms_within_4_Å_of_that_centre": "H -1.89 -0.53 -1.91; O -1.07 1.85 1.89; O 2.52 -0.93 -1.27; O 1.49 -2.62 0.50; O -2.05 -2.16 0.97; O 3.05 0.31 1.02; H -0.67 3.05 -0.87; O -3.21 0.22 0.50; Si -3.09 -1.33 0.03; C -2.62 -1.32 -1.74; Si 3.38 0.25 -0.57; H -2.29 2.40 -1.13; Si 2.32 -2.49 -0.90; Si -0.88 1.14 3.33; O 2.99 1.68 -1.20; O 1.16 -1.66 3.04; C -1.74 3.20 -0.61; O 0.72 0.91 3.53; O -1.56 -0.33 3.37; H -2.16 -2.27 -2.04; Si -1.96 3.05 1.22; Si 2.01 -2.63 2.04"}}, "cell 5": {"energy_above_the_free_gas_eV": {"r²SCAN+rVV10": -0.14, "rev-vdW-DF2": -0.08, "PBE0-D3(BJ)": -0.08, "r²SCAN": -0.06}, "r²SCAN+rVV10": {"zero-point_energy_above_the_free_gas's_eV": 0.01, "gas's_wavenumbers_per_cm": [40, 50, 70], "nearest_contacts_Å": "Ne···H 2.58, Ne···O 3.03, Ne···H 3.04, Ne···O 3.07, Ne···O 3.08, Ne···O 3.18", "gas's_Bader_charge": -0.02, "from_its_centre_to_the_untouched_film's_nearest_atom_Å": 2.53, "film's_largest_move_Å": "H 0.07", "film's_strain_energy_eV": 0.0, "film's_bonds_changed": "none", "film's_atoms_within_4_Å_of_that_centre": "H -0.40 -2.40 -0.88; O 1.82 1.24 -2.08; H 1.07 1.66 2.32; O -1.94 0.32 2.36; O 1.77 -0.83 2.38; O 2.27 2.20 0.31; O 3.32 -0.10 -0.39; Si 2.93 1.39 -0.93; H -0.93 3.19 0.76; C 0.11 -3.23 -1.38; O 1.84 -2.90 0.79; Si -1.28 1.77 2.78; H -0.80 -2.77 2.04; O 1.27 -1.11 -3.12; C 0.47 1.47 3.22; Si 1.29 0.48 -3.39; O -0.24 0.98 -3.60; C -1.67 3.11 1.56; Si 1.07 -0.20 3.72; Si 2.60 -2.16 1.98"}}}, "run_times": ["r²SCAN+rVV10 relaxation and vibrations of the free gas, in VASP (1 atoms): 50 s on 16 vCPUs (AMD EPYC).", "single points in r²SCAN+rVV10, then rev-vdW-DF2, then r²SCAN, then PBE0-D3(BJ), in VASP, 16 runs (1 to 129 atoms): 209 to 1,992 s each on 16 vCPUs (AMD EPYC, Intel Xeon).", "r²SCAN+rVV10 relaxation of the film alone, in VASP, 7 runs (128 atoms): 177 to 462 s each on 16 vCPUs (AMD EPYC, Intel Xeon).", "the search for sites and paths with the learned potential PET-MAD-S 1.6, 5 runs (129 atoms): 1,464 to 2,820 s each on 16 vCPUs (AMD EPYC, Intel Xeon).", "r²SCAN+rVV10 relaxation of the gas at a site, in VASP, 20 runs (129 atoms): 159 to 690 s each on 16 vCPUs (AMD EPYC, Intel Xeon).", "r²SCAN+rVV10 search for the saddle at a top, in VASP, 16 runs (129 atoms): 360 to 1,217 s each on 16 vCPUs (AMD EPYC, Intel Xeon).", "r²SCAN+rVV10 relaxations from both sides of the highest top, in VASP, 5 runs (129 atoms): 1,003 to 2,255 s each on 16 vCPUs (AMD EPYC, Intel Xeon).", "single points in r²SCAN+rVV10, in VASP, 10 runs (128 atoms): 157 to 427 s each on 16 vCPUs (AMD EPYC, Intel Xeon).", "r²SCAN+rVV10 vibrations of the gas in the held film, in VASP, 10 runs (129 atoms): 369 to 693 s each on 16 vCPUs (AMD EPYC, Intel Xeon)."]}